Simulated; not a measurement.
{"formula": "Ce8CoS17", "space_group": "C2/m", "property": "electric field gradients and quadrupole couplings", "method": {"name": "r²SCAN", "program": "dft", "known_error": "In our tests on 74 crystals, none a known magnet or with a U, 83 quadrupole couplings lay typically 10% from the measured ones, but small ones can be far off, and in four salts with nearly degenerate d orbitals Fe's Mössbauer splittings were mostly 1.6 to 3 times too large."}, "notes": ["The gradients are for atoms at rest. Vzz is the tensor's principal value of largest size. A coupling is the size of eQVzz/h, for the isotope's tabulated quadrupole moment Q (Stone, IAEA, INDC(NDS)-0833, 2021). A site's number counts its element's sites in the structure's order.", "Spin–orbit coupling is left out, which can move the gradients at and beside Ce. In our tests it moved some heavy elements' by next to nothing, and Bi's in Bi₂Se₃ by over half.", "The gradients are those of the magnetic state, whose order, uneven filling of the orbitals or slight distortion can give a site a gradient or an asymmetry that the structure's symmetry forbids. Where it makes a site's atoms differ, the largest is given. An NQR line leaves out the hyperfine field of that order, which would split it.", "The remaining notes are on the crystal's structure and ground state.", "r²SCAN leaves the 4f electron of trivalent Ce at the Fermi level, which can make an insulator a metal. A partly filled 4f shell has several states in r²SCAN, and a calculation can end in one that is up to 0.1 eV per atom above the lowest.", "Beside the open 4f shell of trivalent Ce, Eu or Yb, the gap in r²SCAN usually opens at the 4f levels, and was 4 to 8 times too narrow in our tests on five oxides.", "r²SCAN can choose the wrong magnetic order, or give one to a crystal that really has none."], "caution": "Some of these results are doubtful; see the notes after them.", "structure": {"cell": {"a": 13.33, "b": 8.47, "c": 10.475, "beta": 100.82}, "sites": [["Ce", "4i", 0.205, 0, 0.4527], ["Ce", "4i", 0.3187, 0, 0.9751], ["Ce", "8j", 0.0593, 0.2447, 0.7061], ["Co", "2a", 0, 0, 0], ["S", "2c", 0, 0, 0.5], ["S", "4i", 0.0527, 0, 0.2175], ["S", "4i", 0.2089, 0, 0.7179], ["S", "4i", 0.3011, 0, 0.2426], ["S", "4i", 0.48, 0, 0.8284], ["S", "8j", 0.1267, 0.3037, 0.4668], ["S", "8j", 0.127, 0.1826, 0.9743]], "relaxed_in": "r²SCAN", "starting_structure": "a guess, made by putting other elements into another crystal's structure, and relaxing or resizing it with learned potentials"}, "values": {"sites": {"Ce1": {"Vzz_1e21_V_per_m2": null}, "Ce2": {"Vzz_1e21_V_per_m2": null}, "Ce3": {"Vzz_1e21_V_per_m2": null}, "Co": {"Vzz_1e21_V_per_m2": -2.35, "asymmetry": 0.15, "Vzz_axis": "towards a neighbouring S", "isotope": "59Co", "quadrupole_coupling_size_MHz": 23.8, "highest_NQR_line_MHz": 5.1}, "S1": {"Vzz_1e21_V_per_m2": -1.04, "asymmetry": 0.03, "isotope": "33S", "quadrupole_coupling_size_MHz": 1.75, "highest_NQR_line_MHz": 0.873}, "S2": {"Vzz_1e21_V_per_m2": 5.88, "asymmetry": 0.22, "isotope": "33S", "quadrupole_coupling_size_MHz": 9.87, "highest_NQR_line_MHz": 4.98}, "S3": {"Vzz_1e21_V_per_m2": -0.99, "asymmetry": 0.65, "isotope": "33S", "quadrupole_coupling_size_MHz": 1.67, "highest_NQR_line_MHz": 0.891}, "S4": {"Vzz_1e21_V_per_m2": -0.88, "asymmetry": 0.03, "isotope": "33S", "quadrupole_coupling_size_MHz": 1.47, "highest_NQR_line_MHz": 0.737}, "S5": {"Vzz_1e21_V_per_m2": -0.77, "asymmetry": 0.99, "isotope": "33S", "quadrupole_coupling_size_MHz": 1.3, "highest_NQR_line_MHz": 0.748}, "S6": {"Vzz_1e21_V_per_m2": -0.49, "asymmetry": 0.59, "isotope": "33S", "quadrupole_coupling_size_MHz": 0.819, "highest_NQR_line_MHz": 0.433}, "S7": {"Vzz_1e21_V_per_m2": 7.61, "asymmetry": 0.18, "isotope": "33S", "quadrupole_coupling_size_MHz": 12.8, "highest_NQR_line_MHz": 6.42}}}, "ground_state": {"method": "r²SCAN", "program": "dft", "energy_above_hull_meV_per_atom": 45, "magnetic_order": "antiferromagnetic", "kind_of_order_is_decided_in_this_method": false}, "notes_on_the_results": {"notes": ["In 10²¹ V/m², Vzz comes out as −2.41 (asymmetry 0.84) at Ce1, +1.88 (asymmetry 0.89) at Ce2 and +3.86 (asymmetry 0.27) at Ce3. That isn't given as a value, since the f shell may be partly filled, and this calculation can't be relied on for which of its orbitals are filled.", "By Löwdin's projections, Co's d orbitals hold 7.69 electrons, and dxy + dx²−y² − (dxz + dyz)/2 − dz² is −0.02, with z along the axis of Vzz. These counts move charge from anions to cations, so they compare only between sites with like neighbours, and to about 0.03 electron. A positive imbalance makes Vzz more positive, but uneven p orbitals, which aren't counted, often outweigh it.", "Where the asymmetry is near 1, Vzz's sign and axis say little.", "The remaining notes are on the crystal's structure and ground state.", "The magnetic order is undecided, since the lowest states are too close to rank with confidence."]}, "run_times": {"this_property": ["r²SCAN single point with electric field gradients (52 atoms, 112 k-points, spin-polarised): 30 min on 32 vCPUs (Intel Xeon).", "r²SCAN single point with electric field gradients (52 atoms, 48 k-points, spin-polarised): 19 min on 16 vCPUs (Intel Xeon).", "r²SCAN single point (52 atoms, 96 k-points, spin-polarised): 40 min on 16 vCPUs (Intel Xeon).", "Together these used 32 vCPU-hours."]}}